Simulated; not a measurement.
{"formula": "SnGeOF2", "space_group": "C2/m", "property": "lattice thermal conductivity", "of": {"temperature_K": 600}, "method": {"name": "the phonons' Boltzmann equation with three-phonon, four-phonon and isotope scattering, and wave-like tunnelling between branches, on forces from r²SCAN+rVV10", "program": "The DFT code, phono3py 4.13 and FourPhonon 1.3, with our own scripts for the force constants", "known_error": "In our tests near 300 K, some in PBEsol, crystals that were too anharmonic for this method or had imaginary modes came out at 0.3 to 4 times the measured value."}, "notes": ["The crystal is taken as perfectly ordered, and any mixing of its elements on one kind of site, as in a solid solution, would usually lower the conductivity, and greatly if their masses differ widely.", "Wavevectors q are in the reciprocal axes of the conventional cell.", "The values leave out spin–orbit coupling.", "The remaining notes are on the crystal's structure and ground state.", "The gap in r²SCAN+rVV10 is typically 20 to 30% too narrow, by our tests."], "caution": "Some of these results are doubtful; see the notes after them.", "values": {"conductivity_W_per_m_K": null}, "structure": {"cell": {"a": 8.972, "b": 7.93, "c": 4.856, "beta": 99.46}, "sites": [["Sn", "4g", 0, 0.2106, 0], ["Ge", "4i", 0.2717, 0, 0.5016], ["O", "4i", 0.1117, 0, 0.2104], ["F", "8j", 0.1771, 0.1693, 0.6989]], "relaxed_in": "r²SCAN+rVV10", "starting_structure": "a calculated one, made by putting other elements into a structure from the Materials Project or the Crystallography Open Database and relaxing it with the learned potential PET-OMat"}, "ground_state": {"method": "r²SCAN+rVV10", "program": "dft", "energy_above_hull_meV_per_atom": 85, "magnetic_order": "none"}, "notes_on_the_results": {"notes": ["The conductivity isn't settled, since at 600 K the calculated widths of its phonons are on average 14.0% of their frequencies, and we trust this perturbation theory only up to 8%. Without four-phonon scattering, whose calculated rates are unsure once they are so high, the mean width would be 8.8%. The fitted force constants give no imaginary phonon.", "Much of the heat would pass by tunnelling between modes, which this method overestimates in a crystal of weakly bound layers, chains or molecules. The solution itself came to 0.86 W/(m K), as a mean over directions. That and the figures below may be far off, and count as no values. In our tests, crystals that were too anharmonic mostly came out at 0.4 to 0.9 times their measured conductivities, but CuI at 4 times. The force constants were fitted to the forces in 142 randomly displaced supercells, with Born charges found by perturbation theory with r²SCAN.", "By direction, the solution came to 0.73 W/(m K) along a, 0.70 along b and 1.16 along c. The lowest isn't settled, since much of it is tunnelling between modes, which this method overestimates across weakly bound layers or chains. The middle principal value, 0.73, may be too high, since 41% of it is tunnelling between modes, which this method overestimates across weakly bound chains or molecules.", "The heat capacity is 2.34 MJ/(m³ K). In displacements as large as classical thermal motion's, the cubic forces are 27% of the harmonic ones. The strongest bonds set that figure, which says little of a loosely held atom. Over all the modes, most of which carry little heat, the phonons' widths are on average 14.0% of their frequencies, and would be 8.8% without four-phonon scattering. Four-phonon collisions make 30% of the scattering of those that carry the heat.", "Half of the heat is carried by phonons below 34 cm⁻¹, and nine tenths below 427, in a spectrum that reaches 714. Half is carried by free paths of over 4.7 nm, in modes that hold 1.1% of the heat capacity. Half is carried by phonons that are faster than 1.7 km/s, and half by those that live longer than 3.0 ps. These medians follow whichever modes still carry the heat, so more scattering can raise them.", "By frequency, in steps of 100 cm⁻¹ from zero, the shares of the heat are 77, 7, 2, 3, 5 and 2%, with 5% above 600. By branch, counted from the lowest at each wavevector, the first 6 carry 20, 25, 25, 3, 1 and 2%, and the other 24 together 23%.", "These are the 8 modes with the largest shares of the heat on this mesh of 1,078 wavevectors, each with its number of equivalent wavevectors, its frequency, speed and lifetime, and their joint share: branch 3 at q = (1/7, 0, 0), ×2, 15 cm⁻¹, 2.7 km/s, 23 ps, 2.4%; branch 3 at q = (0, 1/7, 0), ×2, 14 cm⁻¹, 2.3 km/s, 22 ps, 2.0%; branch 3 at q = (1/7, 1/7, 0), ×4, 21 cm⁻¹, 2.6 km/s, 9.8 ps, 1.9%; branch 3 at q = (0, 0, 1/11), ×2, 22 cm⁻¹, 3.4 km/s, 8.6 ps, 1.8%; branch 2 at q = (1/7, 1/7, 0), ×4, 15 cm⁻¹, 2.2 km/s, 13 ps, 1.7%; branch 1 at q = (0, 0, 1/11), ×2, 14 cm⁻¹, 2.1 km/s, 22 ps, 1.7%; branch 3 at q = (0, 1/7, 1/11), ×4, 27 cm⁻¹, 3.0 km/s, 5.9 ps, 1.6%; branch 2 at q = (0, 1/7, 0), ×2, 12 cm⁻¹, 1.9 km/s, 24 ps, 1.6%. The modes nearest Γ also stand for the longer waves that the mesh misses, so their shares, and those of the lowest frequencies, depend on the mesh. The four-phonon rates are sampled at random, so the lifetime and share of a mode that is scattered mostly that way can be far off.", "It would be 30% higher without four-phonon scattering, the same with one isotope of each element, and 1% lower by relaxation times, which treat every collision as resisting the flow. Tunnelling between modes gives 41% of it, or 0.35 W/(m K), which is left out of the shares of the heat above. Our own correction for the longest sound waves, which phono3py's mesh samples poorly, gives 7% of the conductivity. In grains of 100 nm, whose walls scatter every phonon, it is 0.80 W/(m K), or 93% as much. That includes 0.35 W/(m K) of tunnelling, which was calculated again with the walls' scattering added to the modes' widths. Of the heat in those grains, tunnelling aside, half is carried below 38 cm⁻¹ and nine tenths below 442, and the lowest three branches carry 67%. Tunnelling isn't calculated again for the mean values without four-phonon scattering and with one isotope of each element, but is held at 0.35 W/(m K).", "By the fitted force constants, the lowest optical mode at Γ is 60 cm⁻¹, with 66% of its kinetic energy on Sn and 27% on Ge; and the lowest mode of the waves that double the cell, at the zone-boundary point q = (1, 0, 0), is 27 cm⁻¹, with 47% of its kinetic energy on Ge, 28% on F and 25% on Sn. Under 40 cm⁻¹ the fit can be off by tens of cm⁻¹, and can hide a weak instability. A mode can be low because its atoms are heavy, so these shares needn't show which atom is held most loosely.", "At 600 K its phonons are strongly damped. Heat then also shifts their frequencies, which is left out, and can change the value by a third or more.", "A separate calculation of its harmonic spectrum, by frozen waves, found no imaginary mode at its own wavevectors."]}, "run_times": {"this_property": ["Drawing of randomly displaced supercells: 2 s on 4 vCPUs (AMD EPYC).", "r²SCAN+rVV10 single point, 84 runs: from 9 s (30 atoms, 4 k-points) to 23 s (50 atoms, 4 k-points) on 4 vCPUs (AMD EPYC), summing to 21 min.", "r²SCAN+rVV10 single point, 62 runs: from 5 s (40 atoms, 2×2×2 k-mesh) to 14 s (50 atoms, 2×2×2 k-mesh) on 16 vCPUs, summing to 9.7 min.", "r²SCAN DFPT permittivity and Born charges with their ground state (10 atoms, 60 k-points, further k-points of its own for the field's response): 13 s on 16 vCPUs (AMD EPYC).", "phono3py and FourPhonon, phonon Boltzmann transport with three-phonon scattering and randomly sampled four-phonon processes, after a fit of force constants to given forces (10 atoms, 1,078 three-phonon q-points): 6.1 min on 16 vCPUs (AMD EPYC).", "Together these used 5.7 vCPU-hours."]}}